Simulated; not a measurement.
{"formula": "Y2Au", "space_group": "Pnma", "property": "phonon-limited electrical resistivity", "method": {"name": "Harmonic phonons and their coupling to the electrons by linear response in PBEsol, with spin–orbit coupling, and then the Boltzmann equation, whose result our own script scales to the converged plasma energy", "program": "dft", "known_error": "In our tests on 16 heavy metals it gave 0.6 to 1.3 times the measured resistivities, and typically 0.85 times."}, "notes": ["The mesh of phonons stands for a supercell 11 Å wide. The electrons' smearing of 0.4 eV, with which the phonons were calculated, can hide a weak charge-density wave. For the sums over the Fermi surface, the phonons and their coupling were interpolated onto a much denser mesh.", "The resistivity that is given without an axis is the inverse of the conductivity's mean over directions, the mean free path is a mean too, and the plasma energy a root mean square.", "In our tests on 19 superconductors, which were without spin–orbit coupling, λ in PBEsol missed the value inferred from experiment by a factor of 1.4 on average.", "It's in PBEsol since we don't run r²SCAN's linear response with spin–orbit coupling."], "caution": "Some of these results are doubtful; see the notes after them.", "values": {"resistivity_300K_microohm_cm": 100, "resistivity_by_axis_300K_microohm_cm": {"a": 91, "b": 98, "c": 140}, "resistivity_rise_300K_percent_per_K": 0.35, "resistivity_77K_microohm_cm": 21, "resistivity_of_8nm_wire_along_best_of_three_axes_300K_microohm_cm": 110, "current_weighted_mean_free_path_300K_nm": 2.8, "drude_lifetime_300K_fs": 9.5, "electronic_thermal_conductivity_by_wiedemann_franz_300K_W_per_m_K": 7.0, "plasma_energy_eV": 2.2, "plasma_energy_by_axis_eV": {"a": 2.4, "b": 2.2, "c": 2.0}, "root_mean_square_fermi_speed_1e6_m_per_s": 0.23, "states_of_both_spins_at_fermi_level_per_eV_per_atom": 0.94, "electron_phonon_coupling_lambda": 0.45, "transport_electron_phonon_coupling": 0.45, "phonon_energy_below_which_half_of_the_transport_coupling_lies_meV": 11, "phonon_energy_below_which_half_of_the_resistivity_at_77K_lies_meV": 9.2}, "structure": {"cell": {"a": 7.14, "b": 4.98, "c": 8.92}, "sites": [["Y", "4c", 0.012, 0.25, 0.1736], ["Y", "4c", 0.1462, 0.25, 0.5837], ["Au", "4c", 0.2427, 0.25, 0.9035]], "relaxed_in": "r²SCAN", "starting_structure": "a measured one from the Crystallography Open Database"}, "ground_state": {"method": "r²SCAN", "program": "dft", "energy_above_hull_meV_per_atom": 0, "magnetic_order": "none"}, "notes_on_the_results": {"notes": ["The values aren't for the structure given, but for the one to which it relaxes again in PBEsol without spin–orbit coupling, where its volume is 3.8% smaller.", "The density of states is averaged over much less than 0.1 eV, and a mean over that range differs from it.", "In μΩ cm, the resistivity is 1207 times the transport coupling, λ_tr, over the square of the plasma energy in eV, times 0.98 for how fully 300 K excites the phonons, and times 0.95 for the rest: the current favours the states that scatter least, and the bands change within kT of the Fermi level. The rise with temperature and the value at 77 K are by Ziman's formula, which at 77 K lay 10 to 80% above the full Boltzmann equation in our tests.", "The mean free path is so short that a real crystal's resistivity would begin to saturate, below the value given. The wire is a square one along a, the best of three directions at right angles, whose walls scatter every electron diffusely. Wires in other directions may differ: in our two tests on cubic metals, they gave up to 7% more in NiAl, and about twice as much in ReO₃.", "The mean free path isn't scaled to the converged plasma energy, and its convergence with the mesh for the Fermi surface wasn't checked. With an eighth of the points on the mesh for the Fermi surface, the resistivity comes out within 1%, and the wire's differs by 1%. The full mesh's density of states is within 3% of the converged one. The phonons' own mesh wasn't refined. At q = (0, 0, 0.5), q = (0, 0.5, 0.5), q = (0.5, 0, 0), q = (0.5, 0, 0.5), q = (0.5, 0.5, 0) and q = (0.5, 0.5, 0.5) in the reciprocal axes of the cell that is given, where a distortion would double the primitive cell, the phonons are merely interpolated, so an instability there could be missed."]}, "run_times": {"this_property": ["PBEsol single point, 2 runs (12 atoms): 7 s (36 k-points) and 16 s (280 k-points) on 4 vCPUs.", "PBEsol relaxation (12 atoms, 120 k-points, 6 steps): 7 s on 16 vCPUs (AMD EPYC).", "PBEsol+SOC DFPT electron–phonon coupling with its ground state, Boltzmann resistivity and Eliashberg equations (12 atoms, 108 k-points, 4-point q-mesh, 2,048-point fine k- and q-mesh): 10 h on 60 vCPUs (Intel Xeon).", "Together these used 606 vCPU-hours."]}}